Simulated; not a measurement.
{"formula": "BaAu4Al", "space_group": "C2/m", "property": "electric field gradients and quadrupole couplings", "method": {"name": "r²SCAN", "program": "dft", "known_error": "These runs use's own PAW data, which differ from the ground state's."}, "notes": ["The gradients are for atoms at rest. Vzz is the tensor's principal value of largest size. A coupling is the size of eQVzz/h, for the isotope's tabulated quadrupole moment Q (Stone, IAEA, INDC(NDS)-0833, 2021). A site's number counts its element's sites in the structure's order.", "Spin–orbit coupling is left out, which can move the gradients at and beside Au. In our tests it moved some heavy elements' by next to nothing, and Bi's in Bi₂Se₃ by over half."], "caution": "Some of these results are doubtful; see the notes after them.", "values": {"sites": {"Ba": {"Vzz_1e21_V_per_m2": -4.9, "asymmetry": 0.27, "isotope": "137Ba", "quadrupole_coupling_size_MHz": 28.0, "highest_NQR_line_MHz": 14.2}, "Au1": {"Vzz_1e21_V_per_m2": -23.9, "asymmetry": 0.91, "Vzz_axis": "towards a neighbouring Au", "isotope": "197Au", "quadrupole_coupling_size_MHz": 316, "highest_NQR_line_MHz": 179}, "Au2": {"Vzz_1e21_V_per_m2": -33.8, "asymmetry": 0.36, "Vzz_axis": "along a (towards a neighbouring Al)", "isotope": "197Au", "quadrupole_coupling_size_MHz": 447, "highest_NQR_line_MHz": 228}, "Au3": {"Vzz_1e21_V_per_m2": -18.2, "asymmetry": 0.97, "isotope": "197Au", "quadrupole_coupling_size_MHz": 241, "highest_NQR_line_MHz": 138}, "Al": {"Vzz_1e21_V_per_m2": -1.55, "asymmetry": 0.71, "isotope": "27Al", "quadrupole_coupling_size_MHz": 5.5, "highest_NQR_line_MHz": 1.53}}}, "structure": {"cell": {"a": 13.295, "b": 6.357, "c": 6.522, "beta": 89.41}, "sites": [["Ba", "4i", 0.2066, 0, 0.8322], ["Au", "4g", 0, 0.2467, 0], ["Au", "4i", 0.2735, 0, 0.337], ["Au", "8j", 0.0947, 0.2214, 0.385], ["Al", "4i", 0.4591, 0, 0.3021]], "relaxed_in": "r²SCAN", "starting_structure": "a calculated one from the Alexandria database"}, "ground_state": {"method": "r²SCAN", "program": "dft", "energy_above_hull_meV_per_atom": 85, "magnetic_order": "none"}, "notes_on_the_results": {"notes": ["By Löwdin's projections in the DFT code, Au1's d orbitals hold 9.71 electrons, and dxy + dx²−y² − (dxz + dyz)/2 − dz² is +0.03, with z along the axis of Vzz; Au2's d orbitals hold 9.68 electrons, and dxy + dx²−y² − (dxz + dyz)/2 − dz² is +0.07, with z along the axis of Vzz; Au3's d orbitals hold 9.70 electrons, and dxy + dx²−y² − (dxz + dyz)/2 − dz² is +0.07, with z along the axis of Vzz. These counts move charge from anions to cations, so they compare only between sites with like neighbours, and to about 0.03 electron. A positive imbalance makes Vzz more positive, but uneven p orbitals, which aren't counted, often outweigh it.", "The gradient at Au1, Au2 and Au3 is less sure than the known error says. Those of linear gold(I) were 11 to 38% too small, and those of square-planar gold(III) up to 1.9 mm/s off, most of all where the measured one is near zero.", "At Ba and Al, a coarser mesh of k-points may change the gradient by up to a quarter, or by 0.04 × 10²¹ V/m² where it is small.", "Where the asymmetry is near 1, Vzz's sign and axis say little."]}, "run_times": {"this_property": ["r²SCAN single point with electric field gradients (12 atoms, 720 k-points): 76 s on 16 vCPUs (Intel Xeon).", "r²SCAN single point with electric field gradients on a coarser k-mesh as a check (12 atoms, 320 k-points): 1.9 min on 4 vCPUs (Intel Xeon).", "r²SCAN single point (12 atoms, 320 k-points): 31 s on 16 vCPUs (Intel Xeon).", "Together these used 36 vCPU-minutes."]}}